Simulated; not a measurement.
{"formula": "Au7As", "space_group": "Fm-3m", "property": "optical response and colour of a metal", "method": {"name": "r²SCAN", "program": "dft", "known_error": "In our tests on 21 metals, its reflectance near 633 nm missed the measured one by 4 percentage points in the median, but by 19 to 28 in copper, TiN and AuAl₂, and in an earlier test by 38 in VN."}, "notes": ["The spectrum is that of independent particles, without local fields or spin–orbit coupling. The free electrons' damping isn't calculated, but taken as 0.1 eV. The transitions between bands are smeared by 0.1 eV, and their lifetimes, which would smooth peaks and dips, are left out.", "A reflectance is a flat surface's at normal incidence, and the colour is that of its mirror reflection in daylight. They and ε are means over polarisations. The film is free-standing and has that mean ε, and the sunlight is AM1.5G. The sphere is far smaller than the wavelength, and a value for a range is a mean over photon energy.", "r²SCAN puts the filled d bands of Au too high, so any transitions from them begin too low, in a true metal by some tenths of an eV.", "The lowest plasmon is taken as the first energy at which ε₁ rises through zero with an ε₂ under 2, or under 5 if that zero is sharp."], "structure": {"cell": {"a": 8.282}, "sites": [["Au", "4a", 0, 0, 0], ["Au", "24d", 0, 0.25, 0.25], ["As", "4b", 0.5, 0.5, 0.5]], "relaxed_in": "r²SCAN", "starting_structure": "a calculated one from the Alexandria database"}, "values": {"unscreened_plasma_energy_of_free_electrons_eV": 5.89, "lowest_plasmon_eV": null, "interband_onset_eV": null, "reflectance_percent": {"450 nm": 61, "550 nm": 66, "633 nm": 72, "650 nm": 72}, "permittivity_at_633_nm": {"ε1": -16, "ε2": 19}, "interband_ε2": {"0.5 eV": 52, "0.75 eV": 68, "1 eV": 60, "1.25 eV": 38, "1.5 eV": 30, "2 eV": 17, "3 eV": 9.1, "5 eV": 5.3}, "plasmonic_quality_−ε1/ε2_at_633_nm": 0.85, "colour_CIELAB": {"L*": 85, "a*": 3, "b*": 5, "C*": 6}, "sunlight_absorbed_by_an_opaque_piece_percent": 29, "daylight_through_a_10_nm_film_percent": 26, "absorption_of_a_small_sphere_in_water_um2_per_um3": {"400 to 700 nm": 18, "700 to 1350 nm": 3.1}, "mean_interband_ε2_from_800_to_2500_nm": 51}, "ground_state": {"method": "r²SCAN", "program": "dft", "energy_above_hull_meV_per_atom": 130, "magnetic_order": "none"}, "notes_on_the_results": {"notes": ["The mean ε₁ first rises through zero at 4.95 eV, but with an ε₂ of 5.2 that is too damped to count as a plasmon. The mean ε has no plasmon up to 23 eV.", "Up to 8 eV, the mean ε₂ of the transitions between bands has a local peak of 67 at 0.8 eV. It is already over 1 at 0.3 eV, the lowest energy that is looked at, so no onset is given.", "Between 0.5 and 5 eV, a small sphere of it in water absorbs with its most prominent peak at 4.60 eV, where its cross-section for each volume is 83 μm² per μm³ and ε is −1.4 + 5.0i. The sphere's plasmon needs ε₁ near −3.5 and a small ε₂."]}, "run_times": {"this_property": ["r²SCAN single point with independent-particle optics (8 atoms, 432 k-points, 118 bands, k·p interpolation between the k-points): 52 s on 4 vCPUs (Intel Xeon)."]}}